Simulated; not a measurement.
{"formula": "K3Ce2TiS6", "space_group": "C2/m", "property": "magnetic ground state among collinear orders", "method": {"name": "r²SCAN+rVV10", "program": "dft", "known_error": "On compounds of Ce, Yb and the actinides in our tests, it told rightly whether a magnet has a net moment or is an antiferromagnet in 29 of 41, and gave moments to 30 of 43 that have no magnetic order. Its competing phases and elements may have used any of our builds. Put on one zero, their energies agreed within 0.13 meV per atom in nine of ten, but about one magnetic run in fifty ended in another state."}, "notes": ["The moments are spins alone, and a site's is that within a sphere whose radius is about 0.4 of its atom's shortest bond.", "r²SCAN leaves the 4f electron of trivalent Ce at the Fermi level, which can make an insulator a metal. A partly filled 4f shell has several states in r²SCAN, and a calculation can end in one that is up to 0.1 eV per atom above the lowest.", "Beside the open 4f shell of trivalent Ce, Eu or Yb, the gap in r²SCAN+rVV10 usually opens at the 4f levels, and was 4 to 8 times too narrow in our tests on five oxides.", "The moment on Ce is the spin alone, without the orbital moment, which opposes the spin and is usually larger."], "caution": "Some of these results are doubtful; see the notes after them.", "structure": {"cell": {"a": 7.019, "b": 12.12, "c": 7.615, "beta": 107.67}, "sites": [["K", "2a", 0, 0, 0], ["K", "4g", 0, 0.3303, 0], ["Ce", "4h", 0, 0.1685, 0.5], ["Ti", "2d", 0, 0.5, 0.5], ["S", "4i", 0.2659, 0, 0.698], ["S", "8j", 0.2235, 0.3461, 0.7041]], "relaxed_in": "r²SCAN+rVV10", "starting_structure": "a calculated one from the Alexandria database"}, "values": {"magnetic_order": "antiferromagnetic", "kind_of_order_is_decided_in_this_method": true, "net_moment_μB_per_formula_unit": 0.0, "site_moments_μB": {"Ce": [0.99, -0.99], "Ti": [0.81, -0.81]}}, "ground_state": {"method": "r²SCAN+rVV10", "program": "dft", "energy_above_hull_meV_per_atom": 56}, "notes_on_the_results": {"notes": ["By their coarse meshes of k-points, the list's energies can be several meV off.", "Ti spins are opposed in half of the Ti–Ti pairs at 7.00 Å and in all at 7.02 Å. Ce spins are opposed in half of the Ce–Ce pairs at 4.03 Å and in all at 4.09 Å. The spins form (110) layers 2.0 Å apart, three up and three down.", "This is the lowest state found from 14 collinear starts. The list's distances and energies, per Ce or Ti atom, are from rougher runs with fewer k-points, on the structure relaxed from parallel spins. With the two compared states relaxed and with the full k-points, this state lies 41 meV per Ce or Ti atom below parallel spins. The list leaves out further states, from −40 up."]}}